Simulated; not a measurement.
{"formula": "AgSn4Se5", "space_group": "I4/m", "property": "electric field gradients and quadrupole couplings", "method": {"name": "r²SCAN+rVV10", "program": "dft", "known_error": "In our tests on 74 crystals, 83 quadrupole couplings of various elements lay typically 10% from the measured ones, and within 25% four times in five, though small ones can be far off."}, "notes": ["The gradients are for atoms at rest. Vzz is the tensor's principal value of largest size. A site's number counts its element's sites in the structure's order.", "Spin–orbit coupling is left out, which can move the gradients at and beside Sn. In our tests it moved some heavy elements' by next to nothing, and Bi's in Bi₂Se₃ by over half."], "caution": "Some of these results are doubtful; see the notes after them.", "values": {"sites": {"Ag": {"Vzz_1e21_V_per_m2": -1.11, "asymmetry": 0.0, "Vzz_axis": "along c (towards a neighbouring Se)"}, "Sn": {"Vzz_1e21_V_per_m2": 1.2, "asymmetry": 0.07}, "Se1": {"Vzz_1e21_V_per_m2": -10.3, "asymmetry": 0.0}, "Se2": {"Vzz_1e21_V_per_m2": 4.7, "asymmetry": 0.9}}}, "structure": {"cell": {"a": 9.29, "c": 5.826}, "sites": [["Ag", "2a", 0, 0, 0], ["Sn", "8h", 0.2017, 0.4051, 0], ["Se", "2b", 0, 0, 0.5], ["Se", "8h", 0.0966, 0.7021, 0]], "relaxed_in": "r²SCAN+rVV10", "starting_structure": "a calculated one from the Alexandria database"}, "ground_state": {"method": "r²SCAN+rVV10", "program": "dft", "energy_above_hull_meV_per_atom": 35, "magnetic_order": "none"}, "notes_on_the_results": {"notes": ["By Löwdin's projections, Ag's d orbitals hold 9.91 electrons, and dxy + dx²−y² − (dxz + dyz)/2 − dz² is 0.00, with z along the axis of Vzz. These counts move charge from anions to cations, so they compare only between sites with like neighbours, and to about 0.03 electron. A positive imbalance makes Vzz more positive, but uneven p orbitals, which aren't counted, often outweigh it.", "At Sn, Se1 and Se2, a coarser mesh of k-points may change the gradient by up to a quarter, or by 0.04 × 10²¹ V/m² where it is small.", "Where the asymmetry is near 1, Vzz's sign and axis say little."]}, "run_times": {"this_property": ["r²SCAN+rVV10 single point with electric field gradients, 2 runs (10 atoms): 14 s (768 k-points) and 31 s (2,048 k-points) on 16 vCPUs (AMD EPYC).", "r²SCAN+rVV10 single point (10 atoms, 360 k-points): 14 s on 16 vCPUs (AMD EPYC).", "Together these used 16 vCPU-minutes."]}}